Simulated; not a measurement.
{"what": "The least recoil energy that knocks SiF off a surface, as in sputtering and in the ion step of plasma atomic layer etching", "surface": "a rearranged form of amorphous Si₃N₄ with F and NH", "kick": "It's given to the group SiF, led by its Si, along the outward normal. All its atoms get the same velocity, whereas a real collision usually hits one. Of a recoil of the Si alone, only 60% would be the motion of the group as a whole, so its threshold could be quite different.", "series": "Other records change the material, its ending, the modifier, its coverage, the kicked atoms or the angle.", "method": "Born–Oppenheimer molecular dynamics in plane-wave PAW DFT, with r²SCAN in VASP, a cutoff of 400 eV and no dipole correction. It has Γ alone, Gaussian smearing of 0.08 eV, whose free energy it follows, and the PAW files F, H, N and Si.", "search": "The kicked atoms are given one common velocity, and the rest start still, at 0 K. Velocity Verlet moves them on VASP's forces, with no thermostat and a time step that keeps each move under about 0.1 Å. As bonds stretch, the electrons are solved again from spin-polarised starts, and a lower state is taken. A trial near the threshold then goes back to about where that state became the lower. The energy that it still gains is added to the outward motion of the kicked atoms and their ligands. A trial ends once the leading atom has turned back, or has come clear, with whatever it carries, by 2.5 Å more than the covalent radii's sum and at least 4 Å, or by 0.8 Å less once it's over the whole slab and pulled by under 0.2 eV/Å. One that does neither in 1.6 ps or 700 steps, or that nears the slab's next image, counts as not leaving. One that is clear counts as leaving if it has energy to spare. That is its kinetic energy along the normal, less the binding that remains and the numerical drift of the total energy, of which a hot molecule, or one with atoms that weren't kicked, is charged only its rise's share. The binding comes from the slab and the fragment calculated apart, each neutral and as it stands. Kicks are tried until one that takes it off and one that doesn't lie within 6%. That assumes that a stronger kick never does less, which can fail where the atom runs into others or can take them with it. Where that seemed likely, a weaker kick was tried too.", "limits": "This is one site and one direction, and counts only the first flight. What leaves is taken to be neutral, and the electrons stay in their lowest state that was found. Their total spin is free to change, which a real flight may be too quick for, and would then cost more. There are no vibrations, which would spread the threshold, and no spin–orbit coupling, which would lower it for a heavy open-shell atom. It isn't the ion energy at which sputtering begins, since an ion passes on only part of its energy, and that has to be turned outwards.", "check_against_measurements": "Three thresholds in r²SCAN were checked against electron-beam damage. A threshold's largest part is the energy to free an atom, which was checked by 24 elements' cohesive energies, without zero-point or spin–orbit terms. In r²SCAN those are a mean of 0.36 eV (6%) off, and the differences between elements 0.51 eV (25%), of which 94% have the right sign. The three thresholds meet the marks that were set beforehand, and those differences miss theirs, of 20%. Neither check has a surface of this sort, so it's unchecked.", "slab": "F₅H₁₈N₄₁Si₃₁, over 116 Å². The slab was cut from a glass that learned NEP potentials quenched from the melt, and that r²SCAN+rVV10 relaxed to zero stress. Its lower part is held, and the cut bonds there are capped with H. The learned PET-MAD-S 1.6 annealed both the glass and the slab's top, and r²SCAN+rVV10 then chose among several forms. This is one patch of 1.2 nm² of one glass, whose sites differ from each other and from other patches'. Its top has tetrahedra that share an edge, which may be unusually reactive. All that, and any count in its name, describes the surface as it was first made. A further search with nothing added, on learned potentials and then in DFT, found a rearranged form, which is the start here. Its energy against the first, in eV a cell, is -0.44 in r²SCAN+rVV10, -0.82 in RPBE and -0.46 in rev-vdW-DF2. Back bonds broken: 2 Si–N. New ones: 2 Si–N. Pairs of tetrahedra that share an edge, which may be unusually reactive: 6, against 5 at first. A real surface needn't have this form. Its lattice is r²SCAN+rVV10's, from our DFT code. Its free atoms were relaxed in r²SCAN in VASP, to a largest force of 0.03 eV/Å.", "threshold_in_r²SCAN": {"eV": 16.1, "between_eV": [15.66, 16.52], "found": "as the middle of those two kicks, to within 2.7%", "the_Si_leaves_just_above_it_as": "SiF", "ratio_to_the_frozen_removal_energy": 1.31, "note": "After a kick of 15.66 eV, SiF turns back, with any bonds to the slab stretched far or broken. It then still has 1.7 eV of sideways motion, and wasn't followed further, so it might bounce off, and a kick under this threshold remove it in the end."}, "the_kicked_atoms": {"about": "In r²SCAN, before the kick. Bonds are judged by distance, up to 1.25 times the covalent radii's sum, but none is counted between a compound's cations, and only one for an H on a non-metal. Bader's charges scatter by about 0.1 e between like atoms.", "kicked_mass_Da": 47.1, "depth_of_the_Si_under_the_highest_atom_Å": 1.49, "bonds_to_the_rest_Å": {"Si–N": [1.74, 1.75, 1.76]}, "bonds_within_the_group_Å": {"Si–F": [1.59]}, "Bader_charges_e": {"the_kicked_Si": 3.11, "the_whole_group": 2.27, "mean_of_the_atoms_that_hold_it": {"N": -2.29}}, "the_slab's_gap_on_these_k_points_eV": 4.46}, "frozen_removal_energy": {"about": "The energy to take the kicked atoms far away with every atom frozen, theirs and the slab's, as single points on the r²SCAN structure. The slab and the free atoms are each neutral, and each the lowest that a few starting spins led to. The other methods start from r²SCAN's electronic states, and only rVV10 has long-range dispersion. Nothing relaxes, so it's more than a desorption energy.", "eV": {"r²SCAN": 12.24, "r²SCAN+rVV10": 12.46, "PBEsol": 12.46, "RPBE": 11.02, "HSE06": 12.41}, "the_methods": "agree that it costs energy", "spread_eV": 1.45, "spread_%_of_r²SCAN's": 11.8, "moments_in_r²SCAN_μB": {"free SiF": 1, "the slab that is left": 1.0}}, "trials_in_r²SCAN": [{"kick_eV": 15.66, "outcome": "the Si turned back, while still moving fast sideways", "after_fs": 189, "steps_calculated": 133, "highest_rise_of_the_group's_centre_Å": 3.68, "gained_by_changes_of_spin_state_eV": 0.05, "drift_of_the_total_energy_%_of_the_kick": 0.4}, {"kick_eV": 16.52, "outcome": "SiF leaves", "after_fs": 123, "steps_calculated": 91, "highest_rise_of_the_group's_centre_Å": 4.43, "kinetic_energy_along_the_normal_eV": 0.97, "binding_that_remains_eV": 0.27, "spare_eV": 0.68, "gained_by_changes_of_spin_state_eV": 0.01, "drift_of_the_total_energy_%_of_the_kick": 0.3}, {"kick_eV": 17.43, "outcome": "SiF leaves", "after_fs": 97, "steps_calculated": 74, "highest_rise_of_the_group's_centre_Å": 4.3, "kinetic_energy_along_the_normal_eV": 2.13, "binding_that_remains_eV": 0.45, "spare_eV": 1.66, "gained_by_changes_of_spin_state_eV": 0.02, "drift_of_the_total_energy_%_of_the_kick": 0.2}], "the_slowest_flight_that_left": {"about": "In r²SCAN, after the kick of 16.52 eV. The rise, the kinetic energy and the pull are along the normal, for the centre of mass of the kicked atoms with any ligands that hung on them, less any that have broken away. Their moment is that within the PAW spheres, which hold only part of it.", "columns": ["fs", "rise_Å", "kinetic_energy_eV", "the_cell's_potential_energy_eV", "pull_back_eV_per_Å", "moment_μB"], "rows": [[6.61, 0.53, 14.16, 2.29, 7.73, 0.0], [13.58, 1.02, 9.85, 6.07, 9.27, 0.0], [22.93, 1.54, 6.01, 9.49, 5.33, 0.38], [33.41, 2.01, 4.06, 10.89, 2.37, 0.04], [46.91, 2.52, 2.97, 11.2, 1.89, 0.0], [63.41, 3.04, 2.1, 11.71, 1.59, 0.01], [81.41, 3.52, 1.42, 12.76, 1.07, 0.15], [103.91, 4.03, 1.09, 13.04, 0.42, 0.18]], "hardest_pull_eV_per_Å": 9.27, "at_a_rise_of_Å": 1.02, "as_SiF_comes_clear": {"angle_from_the_normal_deg": 47, "kinetic_energy_of_its_sideways_motion_eV": 1.11, "kinetic_energy_of_its_rotation_and_vibration_eV": 0.13, "kinetic_energy_of_the_slab_eV": 1.46, "largest_move_of_an_atom_of_the_slab_Å": 0.77}}, "tests_of_the_method": {"The frozen removal energy in r²SCAN on a shifted 2×2 mesh": {"eV": 12.28, "difference_eV": 0.04, "difference_%": 0.3}}, "structure": {"about": "In Å, with atoms counted from 0.", "cell": [[10.728, 0.0, 0.0], [0.593, 10.854, 0.0], [0.0, 0.0, 22.8]], "symbols": ["Si", "N", "Si", "N", "N", "N", "N", "Si", "N", "Si", "Si", "N", "N", "Si", "N", "Si", "N", "Si", "Si", "Si", "N", "N", "Si", "N", "N", "N", "H", "H", "H", "H", "H", "H", "H", "H", "H", "H", "H", "H", "H", "N", "Si", "Si", "N", "Si", "N", "Si", "N", "N", "Si", "N", "N", "N", "Si", "Si", "Si", "N", "N", "Si", "Si", "N", "N", "Si", "Si", "N", "N", "Si", "Si", "Si", "Si", "Si", "Si", "N", "N", "Si", "N", "Si", "N", "F", "N", "H", "H", "H", "N", "F", "N", "N", "H", "F", "N", "N", "N", "N", "H", "F", "F"], "positions": [[1.007, 4.578, 2.898], [3.734, 6.919, 3.282], [5.192, 1.868, 3.478], [8.811, 6.255, 3.483], [3.711, 2.662, 3.536], [5.474, 0.144, 3.553], [0.959, 6.191, 3.706], [7.428, 7.49, 3.714], [8.138, 0.096, 3.828], [2.231, 7.385, 3.867], [4.791, 5.75, 3.882], [10.335, 8.554, 4.019], [1.193, 3.546, 4.276], [10.277, 6.88, 4.401], [3.258, 10.443, 4.433], [10.619, 2.415, 4.501], [6.178, 6.616, 4.522], [6.696, 0.455, 4.708], [2.89, 3.427, 4.774], [9.291, 9.658, 4.783], [6.376, 2.136, 4.84], [7.897, 8.588, 4.904], [8.696, 4.95, 4.914], [9.094, 3.269, 4.985], [3.942, 4.813, 5.137], [2.371, 7.853, 5.543], [3.997, 7.335, 2.398], [3.483, 2.948, 2.589], [6.258, 10.457, 2.727], [11.187, 8.916, 3.608], [8.732, 0.884, 3.606], [2.967, 10.382, 3.474], [10.494, 4.26, 2.169], [2.188, 4.547, 2.0], [5.754, 2.33, 2.18], [6.981, 8.052, 2.418], [1.956, 8.568, 3.009], [5.228, 4.858, 2.786], [10.335, 1.802, 3.178], [0.471, 1.088, 5.584], [2.186, 0.792, 5.6], [3.488, 9.245, 5.632], [9.809, 5.95, 5.786], [7.534, 2.997, 5.776], [7.279, 4.711, 5.921], [6.72, 8.973, 6.111], [5.028, 8.714, 6.089], [3.063, 2.231, 6.02], [6.451, 6.215, 6.22], [9.618, 10.393, 6.395], [7.043, 10.666, 6.293], [3.148, 10.496, 6.812], [3.994, 5.047, 6.857], [10.546, 0.07, 6.986], [1.995, 7.044, 7.154], [7.113, 7.624, 7.156], [5.048, 6.295, 7.248], [8.36, 11.25, 7.225], [10.04, 5.643, 7.433], [8.13, 2.118, 7.155], [11.121, 6.911, 7.828], [3.68, 2.354, 7.679], [4.783, 7.985, 7.711], [4.678, 3.696, 7.633], [9.007, 8.366, 9.135], [10.639, 8.289, 8.742], [4.006, 10.586, 8.269], [9.54, 2.649, 8.104], [5.592, -0.049, 9.167], [1.484, 4.181, 8.351], [7.865, 7.233, 8.642], [8.639, 5.75, 8.422], [7.265, 0.086, 8.844], [2.056, 9.204, 9.054], [2.749, 10.729, 9.439], [1.239, 1.351, 9.294], [0.968, 8.465, 10.111], [0.752, 1.801, 10.737], [3.084, 8.009, 8.186], [8.076, -1.555, 9.375], [1.154, 7.737, 10.788], [7.759, 0.582, 9.587], [4.487, 1.046, 8.392], [8.885, 3.002, 9.536], [2.212, 2.626, 8.605], [10.583, 4.013, 7.751], [5.235, 3.91, 8.454], [6.75, 7.067, 9.779], [2.374, 5.309, 7.335], [11.539, 9.507, 7.887], [-0.217, 1.243, 8.307], [4.653, -1.443, 8.687], [8.631, 5.103, 9.207], [1.379, 4.849, 9.804], [5.548, 0.139, 10.749]], "held_atoms": [0, 1, 2, 3, 4, 5, 6, 7, 8, 9, 10, 11, 12, 13, 14, 15, 16, 17, 18, 19, 20, 21, 22, 23, 24, 25, 26, 27, 28, 29, 30, 31, 32, 33, 34, 35, 36, 37, 38], "kicked_atoms": [75, 77], "direction_of_the_kick": [0, 0, 1], "moves_of_over_0.2_Å_by_the_end_of_the_trial_at_16.52_eV": {"N 51": [-0.25, -0.05, 0.1], "Si 53": [0.1, -0.1, 0.19], "N 59": [-0.16, 0.17, 0.01], "N 60": [-0.12, 0.25, -0.09], "Si 65": [-0.09, 0.03, 0.24], "Si 66": [-0.17, -0.09, 0.1], "Si 67": [-0.18, 0.24, 0.0], "Si 73": [0.03, -0.36, 0.28], "N 74": [0.29, -0.54, 0.46], "Si 75": [1.05, -0.67, 4.43], "N 76": [-0.03, -0.47, 0.12], "F 77": [1.82, -2.27, 4.42], "H 80": [-0.09, -0.7, -0.27], "F 83": [-0.2, 0.11, 0.0], "N 84": [-0.04, 0.16, -0.12], "N 89": [-0.01, 0.16, 0.57], "N 90": [-0.66, -0.03, -0.14], "F 93": [0.02, 0.2, -0.06]}}, "run_times": ["r²SCAN relaxation in VASP (95 atoms): 390 s on 16 vCPUs (AMD EPYC).", "single point in VASP (r²SCAN), 6 runs (93 to 95 atoms): 114 to 948 s each on 16 vCPUs (AMD EPYC, Intel Xeon).", "single points of a free atom or molecule in VASP, in several spin states (r²SCAN), 3 runs (2 atoms): 41 to 54 s each on 16 vCPUs (AMD EPYC, Intel Xeon).", "a leg of a r²SCAN trajectory in VASP, 12 runs (95 atoms): 2,839 to 4,937 s each on 16 vCPUs (AMD EPYC, Intel Xeon).", "single points in VASP (r²SCAN, r²SCAN+rVV10, PBEsol, RPBE), 2 runs (93 to 95 atoms): 155 to 254 s each on 16 vCPUs (AMD EPYC).", "single points of a free atom or molecule in VASP, in several spin states (r²SCAN, r²SCAN+rVV10, PBEsol, RPBE) (2 atoms): 54 s on 16 vCPUs (AMD EPYC).", "r²SCAN single point in VASP, with Bader's charges by critic2 (95 atoms): 118 s on 16 vCPUs (Intel Xeon).", "single points in VASP (r²SCAN, HSE06), 2 runs (93 to 95 atoms): 263 to 596 s each on 16 vCPUs (AMD EPYC).", "single points of a free atom or molecule in VASP, in several spin states (r²SCAN, HSE06) (2 atoms): 117 s on 16 vCPUs (Intel Xeon)."]}